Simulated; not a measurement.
{"series": "Grain boundaries in Ni (fcc): the misorientation of the (114) twin, on other planes through [1-10]", "what_changes": "the plane's inclination to (114)", "about": "These values are gathered from the members' own records, and the series may have further members that aren't given here. A pair of members is compared in the methods that have both. The methods disagree on it if two put it in opposite orders, each by more than any stated margin, and it's otherwise too close to tell if one is within that margin. Signs are counted likewise. A percentage is null where the mean size is within the margin. Agreement between methods doesn't show that they're right.", "quantities": [{"quantity": "the boundary's energy, in J/m²", "methods_and_checks": ["DFT at 0 K in the DFT code, on the lowest form that a search with potentials found, but for any that was set aside. The parted faces keep the boundary's repeat, with no larger reconstruction, and may keep part of the boundary. This sort missed its lab check, of clean boundaries in metals. The median of three of our higher-energy boundaries stood for a polycrystal. The energies were measured hot, and ours are at 0 K. Works of separation are unchecked."], "members": [{"member": "0.0°, Σ9 (114)[1-10] symmetric tilt boundary"}, {"member": "35.3°, Σ9 (111)/(-1-15)[1-10] asymmetric tilt boundary"}, {"member": "64.8°, Σ9 (771)/(-5-57)[1-10] asymmetric tilt boundary"}, {"member": "90.0°, Σ9 (221)[1-10] symmetric tilt boundary"}]}, {"quantity": "the work of separation, in J/m²", "methods_and_checks": ["DFT at 0 K in the DFT code, on the lowest form that a search with potentials found, but for any that was set aside. The parted faces keep the boundary's repeat, with no larger reconstruction, and may keep part of the boundary. This sort missed its lab check, of clean boundaries in metals. The median of three of our higher-energy boundaries stood for a polycrystal. The energies were measured hot, and ours are at 0 K. Works of separation are unchecked."], "members": [{"member": "0.0°, Σ9 (114)[1-10] symmetric tilt boundary"}, {"member": "35.3°, Σ9 (111)/(-1-15)[1-10] asymmetric tilt boundary"}, {"member": "64.8°, Σ9 (771)/(-5-57)[1-10] asymmetric tilt boundary"}, {"member": "90.0°, Σ9 (221)[1-10] symmetric tilt boundary"}]}, {"quantity": "the excess volume, in Å³/Å²", "methods_and_checks": ["DFT at 0 K in the DFT code, on the lowest form that a search with potentials found, but for any that was set aside. The parted faces keep the boundary's repeat, with no larger reconstruction, and may keep part of the boundary. This sort missed its lab check, of clean boundaries in metals. The median of three of our higher-energy boundaries stood for a polycrystal. The energies were measured hot, and ours are at 0 K. Works of separation are unchecked."], "members": [{"member": "0.0°, Σ9 (114)[1-10] symmetric tilt boundary"}, {"member": "35.3°, Σ9 (111)/(-1-15)[1-10] asymmetric tilt boundary"}, {"member": "64.8°, Σ9 (771)/(-5-57)[1-10] asymmetric tilt boundary"}, {"member": "90.0°, Σ9 (221)[1-10] symmetric tilt boundary"}]}]}